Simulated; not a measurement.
{"formula": "Cu3(SeO3)2Br2", "space_group": "C2/m", "property": "band gap", "method": {"name": "HSE06, without phonons or spin–orbit coupling", "program": "dft", "known_error": "In our tests on nine magnetic oxides of copper, HSE06's gap was always wider than the measured one, by 1.4 eV on average."}, "notes": ["Whether the gap is direct is judged in the zone of the magnetic cell, which is twice as large as the crystal's primitive cell and folds its bands.", "Excitations within a partly filled d shell can absorb light far below this gap.", "The remaining notes are on the crystal's structure and ground state.", "r²SCAN+rVV10 can choose the wrong magnetic order, or give one to a crystal that really has none."], "structure": {"cell": {"a": 9.035, "b": 6.17, "c": 7.97, "beta": 108.84}, "sites": [["Cu", "2a", 0, 0, 0], ["Cu", "4i", 0.4036, 0, 0.1456], ["Se", "4i", 0.1665, 0, 0.7522], ["Br", "4i", 0.2859, 0, 0.3713], ["O", "4i", 0.3558, 0, 0.8739], ["O", "8j", 0.0882, 0.1915, 0.8648]], "relaxed_in": "r²SCAN+rVV10", "starting_structure": "a calculated one, made by putting other elements into a structure from the Materials Project or the Crystallography Open Database and relaxing it with the learned potential PET-OMat"}, "values": {"band_gap_eV": 2.73, "gap_type": "indirect", "least_direct_gap_eV": 2.83, "sizes_of_the_largest_moments_within_atomic_spheres_μB": {"Cu": 0.72}}, "ground_state": {"method": "r²SCAN+rVV10", "program": "dft", "energy_above_hull_meV_per_atom": 0, "band_gap_eV": 0.89, "magnetic_order": "antiferromagnetic"}, "run_times": {"this_property": ["HSE06 single point with band energies (26 atoms, 24 k-points, bands at 6 k-points, spin-polarised): 77 s on 16 vCPUs (Intel Xeon)."]}}